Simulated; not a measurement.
{"formula": "Li4Ga3Si3O12Br", "space_group": "P-43n", "property": "refractive index and optical absorption", "method": {"name": "r²SCAN by independent particles, moved to HSE06's gap, without excitons, local fields, phonons or spin–orbit coupling", "program": "dft", "known_error": "In our tests on 54 crystals with direct gaps over 1.2 eV, it missed the refractive index measured below the gap by 3% on average, while Abbe numbers were about a quarter too high, and absorption near the edge was often only half the measured."}, "notes": ["The remaining notes are on the crystal's structure and ground state.", "The gap in r²SCAN is typically 20 to 30% too narrow, by our tests."], "caution": "Some of these results are doubtful; see the notes after them.", "structure": {"cell": {"a": 8.551}, "sites": [["Li", "8e", 0.1785, 0.1785, 0.1785], ["Ga", "6c", 0.25, 0.5, 0], ["Si", "6d", 0.25, 0, 0.5], ["O", "24i", 0.0967, 0.3725, 0.6464], ["Br", "2a", 0, 0, 0]], "relaxed_in": "r²SCAN", "starting_structure": "a calculated one from the Materials Project"}, "values": {"refractive_index_at_long_wavelengths": 1.6, "electronic_permittivity": 2.54, "refractive_index_at_589_nm": 1.61, "abbe_number": 56, "onset_of_direct_absorption_at_1_per_μm_eV": 5.65, "onset_above_band_gap_eV": 0.04, "onset_of_direct_absorption_at_10_per_μm_eV": 7.14, "direct_absorption_at_589_nm_per_μm": 0, "efficiency_of_an_ideal_solar_cell_0.5_μm_thick_by_direct_absorption_percent": 0.0}, "ground_state": {"method": "r²SCAN", "program": "dft", "energy_above_hull_meV_per_atom": 0, "magnetic_order": "none"}, "notes_on_the_results": {"notes": ["Every transition is moved up by 0.86 eV, which makes the least direct gap 5.62 eV, as in HSE06. That is also its band gap, to within 0.02 eV.", "The transition across r²SCAN's least direct gap, at Γ, is allowed: its Kane energy 2|p|²/m is 2.18 eV, as a mean over polarisations. That is summed over the 3 transitions within about 0.03 eV of the lowest.", "Up to 13 eV, the mean ε₂, smoothed, has peaks of 2.7 at 8.9 eV, 2.9 at 11.5 eV and 3.6 at 12.4 eV.", "Spin–orbit coupling, which is left out, narrows the least direct gap by 0.14 eV, and may move the onsets by as much.", "The onsets share the error of HSE06's gap. In our tests on crystals other than halides to which it gave 4 to 6 eV, HSE06 missed 14 measured band gaps by 0.4 eV on average, nearly always too narrow, and 28 edges of absorption by as much, either way."]}, "run_times": {"this_property": ["HSE06 single point with band energies (46 atoms, 3×3×3 k-mesh, bands at 3 k-points): 51 s on 32 vCPUs (AMD EPYC).", "r²SCAN single point with independent-particle optics, 2 runs (46 atoms, 32 k-points): 51 s (1 k-point for the optics, 85 empty bands) and 20 min (135 empty bands) on 4 vCPUs (AMD EPYC).", "Together these used 1.8 vCPU-hours."]}}